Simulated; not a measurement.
{"formula": "Ca5SnTe6", "space_group": "C2/m", "property": "Seebeck coefficient against doping and temperature", "of": {"carriers": "electrons"}, "method": {"name": "Boltzmann equation at a constant relaxation time, on HSE06's bands with spin–orbit coupling, as our own script fitted them to its levels and r²SCAN's", "program": "The DFT code and BoltzTraP2 26.3.1", "known_error": "In our only tests with gaps over 1 eV in r²SCAN, on three oxides and TiCoSb, whose gaps reach 2.2 eV, it fell short of all 14 measured coefficients, typically by a third."}, "notes": ["BoltzTraP2 interpolated the bands from 459 k-points that symmetry leaves distinct, and misses further points near the edges by about 2 meV.", "Each mass is that of one parabolic band with as many electrons and the same conductivity or Seebeck coefficient.", "The values without an axis are for grains of all orientations side by side. In so low a symmetry the axes are the conductivity's principal ones, which are found anew at each doping and temperature.", "While one sign of carrier conducts, the coefficient depends on how the relaxation time changes with energy, and not on its length. The second set of values has scattering in proportion to the density of states, which in doped crystals missed measurements by more, nearly always falling short, and sometimes had the wrong sign.", "The highest power factor is sought among the dopings of 10¹⁷ to 10²¹ per cm³ that give the coefficient the carriers' own sign, and leave the Fermi level within 0.5 eV of the gap.", "Doping only moves the Fermi level in the static crystal's bands, which is crude at 10²¹ per cm³. Phonon drag and polarons are left out, and whether the crystal can be so doped or so heated isn't calculated.", "The remaining notes are on the crystal's structure and ground state.", "The gap in r²SCAN+rVV10 is typically 20 to 30% too narrow, by our tests."], "values": {"net_doping_per_cm3": [1e+18, 1e+19, 1e+20, 1e+21], "seebeck_coefficient_microvolt_per_K": {"300 K": [-484, -289, -116, -25], "600 K": [-573, -376, -188, -49], "900 K": [-624, -427, -234, -75]}, "seebeck_coefficient_with_scattering_by_density_of_states_microvolt_per_K": {"300 K": [-436, -243, -83, -9], "600 K": [-525, -328, -146, -17], "900 K": [-575, -378, -187, -26]}, "seebeck_coefficient_by_axis_microvolt_per_K": {"best conducting": {"300 K": [-483, -288, -116, -28], "600 K": [-573, -376, -188, -56], "900 K": [-625, -427, -236, -84]}, "second": {"300 K": [-485, -289, -116, -21], "600 K": [-574, -377, -189, -41], "900 K": [-626, -428, -234, -64]}, "third": {"300 K": [-485, -289, -116, -26], "600 K": [-572, -375, -186, -50], "900 K": [-622, -424, -231, -75]}}, "conductivity_over_relaxation_time_1e18_per_ohm_m_s": {"300 K": [0.076, 0.76, 7.5, 64], "600 K": [0.074, 0.74, 7.3, 62], "900 K": [0.071, 0.71, 7.0, 57]}, "conductivity_over_relaxation_time_by_axis_1e18_per_ohm_m_s": {"best conducting": {"300 K": [0.078, 0.78, 7.6, 69], "600 K": [0.075, 0.75, 7.4, 66], "900 K": [0.072, 0.72, 7.1, 62]}, "second": {"300 K": [0.076, 0.76, 7.5, 65], "600 K": [0.074, 0.74, 7.3, 61], "900 K": [0.071, 0.71, 7.0, 55]}, "third": {"300 K": [0.076, 0.76, 7.4, 60], "600 K": [0.073, 0.73, 7.2, 58], "900 K": [0.07, 0.69, 6.8, 54]}}, "fermi_level_above_the_conduction_band_bottom_eV": {"300 K": [-0.08, -0.02, 0.08, 0.37], "600 K": [-0.22, -0.09, 0.05, 0.35], "900 K": [-0.37, -0.19, 0.0, 0.33]}, "conductivity_mass_in_electron_masses": {"300 K": [0.37, 0.37, 0.38, 0.44], "600 K": [0.38, 0.38, 0.39, 0.46], "900 K": [0.4, 0.4, 0.41, 0.49]}, "seebeck_mass_in_electron_masses": {"300 K": [0.93, 0.93, 0.93, 0.82], "600 K": [0.93, 0.93, 0.93, 0.83], "900 K": [0.92, 0.92, 0.92, 0.86]}, "highest_power_factor_over_relaxation_time_1e10_W_per_m_K2_s": {"300 K": 10, "600 K": 27, "900 K": 45}, "doping_at_that_power_factor_per_cm3": {"300 K": 7e+19, "600 K": 2e+20, "900 K": 3e+20}, "seebeck_coefficient_at_that_power_factor_microvolt_per_K": {"300 K": -135, "600 K": -141, "900 K": -152}, "gap_of_these_bands_eV": 2.22}, "structure": {"cell": {"a": 7.788, "b": 13.488, "c": 7.787, "beta": 109.47}, "sites": [["Ca", "2a", 0, 0, 0], ["Ca", "4g", 0, 0.3348, 0], ["Ca", "4h", 0, 0.1671, 0.5], ["Sn", "2d", 0, 0.5, 0.5], ["Te", "4i", 0.2492, 0, 0.7496], ["Te", "8j", 0.2495, 0.1669, 0.2494]], "relaxed_in": "r²SCAN+rVV10", "starting_structure": "a calculated one from the Alexandria database"}, "ground_state": {"method": "r²SCAN+rVV10", "program": "dft", "energy_above_hull_meV_per_atom": 19, "magnetic_order": "none"}, "notes_on_the_results": {"notes": ["The bands are r²SCAN's, corrected by a fit to HSE06's own levels at 36 k-points. Near the edges the fit misses a point that is left out of it by about 3 meV, on average.", "The bands have a gap of 2.22 eV, against a gap of 1.91 eV in r²SCAN with spin–orbit coupling.", "Within 0.3 eV of their bottom, the conduction bands have minima at the zone-boundary point k = (0.5, 0.5, −0.5) (2 valleys) and at the zone-boundary point k = (0, 1, 0) (one valley). Here k is in the reciprocal axes of the conventional cell. Valleys with a barrier of under 15 meV between them count as one."]}, "run_times": {"this_property": ["r²SCAN single point (12 atoms, 3×3×3 k-mesh): 11 s on 4 vCPUs (AMD EPYC).", "r²SCAN single point (12 atoms, 5×5×5 k-mesh): 9 s on 16 vCPUs (AMD EPYC).", "r²SCAN single point with band energies, 2 runs (12 atoms, 3×3×3 k-mesh): 11 s (bands at 51 k-points) and 14 s (bands at 82 k-points) on 16 vCPUs (AMD EPYC).", "r²SCAN single point with band energies (12 atoms, 3×3×3 k-mesh, bands at 11 k-points): 17 s on 4 vCPUs (AMD EPYC).", "r²SCAN+SOC single point with band energies, 10 runs (12 atoms, 3×3×3 k-mesh): from 16 s (bands at 6 k-points) to 1.7 min (bands at 87 k-points) on 16 vCPUs, summing to 8.2 min.", "Gaussian-process model of a hybrid's correction to the bands, 3 runs: 2 s each on 4 vCPUs (AMD EPYC), summing to 6 s.", "HSE06+SOC single point with band energies, 3 runs (12 atoms, 12 k-points, light settings): from 65 s (bands at 12 k-points) to 2.0 min (bands at 9 k-points) on 32 vCPUs, summing to 5.0 min.", "BoltzTraP2, band interpolation and Boltzmann transport (12 atoms, 11 bands, 459 irreducible k-points): 6 s on 4 vCPUs (AMD EPYC).", "BoltzTraP2, band interpolation and search for valleys (12 atoms, 11 bands, 459 irreducible k-points): 4 s on 4 vCPUs (AMD EPYC).", "Together these used 5.1 vCPU-hours."]}}